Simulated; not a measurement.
{"title": "HF splitting its H–F bond, from starts over InF and O, on bare bixbyite In₂O₃(111) (after 1 HF)", "sort": "a cation's further halogenation", "process": "chemical etching, by neutral molecules or atoms in a vacuum, with no ions, light or solvent", "equation": "*InF + HF(g) → *InF–F + H (on 1 O)", "notation": "A star marks an atom that is bound to the rest of the solid, a dot a dangling bond, and (g) one molecule or atom in the gas. A cation is written with every halogen that touches it, shared ones included, and without its other anions, so that isn't its valence.", "surface": "bare bixbyite In₂O₃(111). The surface had already been through *In + *O + HF(g) → *In–F + *O–H. Each earlier step gave the lowest such product that a search found, whatever its barrier.", "molecules": ["HF, hydrogen fluoride"], "series": [{"series": "A molecule parts over two of the surface's atoms (the etchant: HF; the proton's relay: none; the earlier steps: 1 × HF on one cation; the atoms to which its halves are drawn: a cation and O)", "what_changes": "the surface and its site", "here": "bare bixbyite In₂O₃(111); In and O"}, {"series": "A molecule parts over two of the surface's atoms (the etchant: HF; the proton's relay: none; the surface: bare bixbyite In₂O₃(111); the atoms to which its halves are drawn: In and O; the earlier steps' gas: HF)", "what_changes": "the number of earlier steps on that atom", "here": "1"}, {"series": "A molecule parts over two of the surface's atoms (the etchant: HX; the proton's relay: none; the surface: bare bixbyite In₂O₃(111); the earlier steps: 1 × HX on one In; the atoms to which its halves are drawn: In and O)", "what_changes": "the halogen X", "here": "F"}], "method": {"slab": "The slab was cut from the bulk crystal, with 3 trilayers, of which the lowest is held. Its back is bare and relaxed. For this record DFT relaxed all but the 40 held atoms of the slab's 122 (In₄₈HO₇₂F), in a periodic cell of 14.32 by 14.32 Å at 120° (1.78 nm²) that is 25 Å high. The cell's sides and the held atoms' places were set beforehand, with our DFT code, another plane-wave PAW code.", "dft": "Plane-wave PAW DFT in VASP 6.6.1, with a cutoff of 500 eV, the Γ point alone, Gaussian smearing of 0.01 eV and a dipole correction. Each gas is one molecule in a box, at the same cutoff. The PAW datasets are VASP's F_GW_new, H_GW, In_d and O_GW_new, whose projectors are applied in real space on slabs. Structures were converged on r²SCAN+rVV10's own forces, to 0.03 eV/Å unless a doubt says otherwise, by our optimiser, in which a learned potential only chooses the next point. Each energy is then a single point from a fresh start, with its total moment held at a whole number. Where a closed shell on a slab had orbitals that polarise easily, or a narrow gap, a start with opposed moments was tried too, and a triplet if that won, if the gap was narrow or, in r²SCAN+rVV10, if one atom had filled and empty levels close together. A molecule with a small gap was tried at other total moments. Other methods began from r²SCAN+rVV10's moments, and on a slab kept an open shell's total. The lowest state is given, and that search can miss a lower one. The values in HSE06-D3(BJ), rev-vdW-DF2 and RPBE are such single points on r²SCAN+rVV10's structures, and not those methods' own minima or saddles. RPBE has no dispersion term, so can put a state that dispersion binds, as it does a large adsorbed molecule, far too high. Short launches in RPBE start each run, seed its spins, and print the charges of r²SCAN+rVV10's orbitals, which they then hold still. Their energies and forces, of which VASP can warn, aren't used. HSE06's exact exchange is on VASP's coarser grid (PRECFOCK = Fast), which by an estimate puts about 1% of such cases off by 0.02 to 0.05 eV, or over 10% of a small value.", "search": "Paths were searched with the potential PET-MAD (PET-MAD-S 1.6, learned from r²SCAN without spin), with D3(BJ) added. From 5 choices of reacting atoms it relaxed 106 poses with the bonds half made, tried to climb from 15 of them to saddles, and drove the bonds from 10 other starts, and found 15 paths, repeats included. The choices were of these sorts: over two bonded atoms; over two atoms that aren't bonded. One of the lowest paths was then tried in DFT. A lower path, or another reaction altogether, may exist. Any barrier between the gas and the path's start wasn't searched for in DFT. Beside those counts, a second search from 30 new starts, with another learned potential, offered DFT two further paths.", "zero_point_terms": "They are harmonic, from the vibrations of 12 atoms at and around the reacting bonds, with all the others held. DFT's are from central differences of 0.03 Å, which soften the turning of an X–H, so that a free H₂'s or HF's reads up to about 200i cm⁻¹. "}, "known_errors": ["This sort of step hasn't been checked against measurements. Where 17 saddles from the same search were set against experiments, mostly for small molecules on silicon and metals, r²SCAN+rVV10's energy from the gas was off by 0.38 eV on average (70% of their mean size), and too low in 16. These checks, and any counts of repeated searches, are from calculations in our DFT code, another code. The quickest 26 of 28 steps that were searched afresh in both codes had the same sort of outcome, though in one a search found only a part of the path. Their r²SCAN+rVV10 barriers and other energies differed by a mean 0.018 eV (under 2%), and by at most 0.05 eV but for two reaction energies (0.13 and 0.28 eV), whose searches probably found different products. The other 2 weren't compared.", "In a random 44 steps with a whole barrier, a harder search from another seed moved that by a mean 0.04 eV (3%), and lowered no highest saddle by over 0.05 eV, but in two it found only a barrier 0.3 or 0.5 eV (5 or 48%) higher. Of eight with a partial or stray path, it lowered one by 1.05 eV (75% of those barriers' mean). Of 11 with no barrier, it gave a saddle in one. ", "Energies are electronic ones, extrapolated to no smearing, with no zero-point, thermal or entropy terms and no spin–orbit coupling. They hold for this slab and coverage, and the slab's size wasn't varied for this case.", "A surface that earlier steps prepared may not be in its lowest form. "], "reacting_bonds": {"mechanism_searched": "The molecule's F goes to In. Its H is drawn towards O, but may end elsewhere.", "site_and_mechanism": "over two bonded atoms", "bonds_to_form": ["In103–F123"], "bonds_to_break": ["F123–H124"], "pairs_that_the_search_drew_together": ["O115–H124"], "bonds_free_to_break_or_stay": ["In103–O115"]}, "outcome": "No barrier was found along this path. DFT followed it downhill to the reacted state. It starts 0.30 eV below the reactants apart, with the gas's nearest atom 2.4 Å from one of the surface's. The gas can also stay whole, as the adsorbed complex, and the barrier from that is unknown.", "values": [{"quantity": "barrier from the path's start to its end", "definition": "No saddle was found, in r²SCAN+rVV10. The other methods didn't test that.", "eV": {"r²SCAN+rVV10": 0.0}}, {"quantity": "adsorption energy", "definition": "The energy of the adsorbed complex less that of the reactants apart. It's negative where the gas binds, before it reacts. Only places near the reacting sites were searched.", "eV": {"r²SCAN+rVV10": -1.17, "HSE06-D3(BJ)": -1.13, "rev-vdW-DF2": -0.98, "RPBE": -0.57}, "agreement": "The slab's 3 methods with dispersion agree on the sign, and span 0.19 eV, or 16% of r²SCAN+rVV10's value. RPBE, without dispersion, has the same sign as r²SCAN+rVV10.", "zero_point_term_to_add_eV": {"r²SCAN+rVV10": 0.05}}, {"quantity": "reaction energy", "definition": "The energy of the path's end less that of the reactants apart. It's negative where the step releases energy. The product is the minimum in which this path ends, and may not be the lowest.", "eV": {"r²SCAN+rVV10": -1.27, "HSE06-D3(BJ)": -1.18, "rev-vdW-DF2": -1.0, "RPBE": -0.59}, "agreement": "The slab's 3 methods with dispersion agree on the sign, and span 0.27 eV, or 21% of r²SCAN+rVV10's value. RPBE, without dispersion, has the same sign as r²SCAN+rVV10.", "zero_point_term_to_add_eV": {"r²SCAN+rVV10": 0.11}}], "notes": ["A separate search over sites and conformers found no product of this equation alone that lies more than 0.05 eV below this path's."], "states": {"about": "All of these are r²SCAN+rVV10's, unless a key names another method. An atom's number is its place in the cell, and a bonded neighbour is any atom within about 1.3 times the sum of the covalent radii, which at a saddle can be a mere contact. Energies count from the surface before the step, with any arriving gas far away. Stiff vibrations are the harmonic ones above 1300 cm⁻¹, of the atoms around the reacting bonds alone. A slab's gap and edges are those of the whole thin slab at its k-points, surface states and underside included, so they aren't the material's own. Where a molecule has no bound empty level, its LUMO is a state of its box. The dipole is the whole cell's, and is positive where its positive end is on top. Bader's charges are from VASP's smooth valence density, in basins that critic2 found, and in tests lay up to 0.23 e from those of our DFT code (about 6% of Si's, and 10% of H's). ", "in_order": [{"state": "the surface before the step", "is": "a minimum", "lengths_Å": {"In103–O115": 2.15}, "stiff_vibrations_per_cm": [3777], "bonded_neighbours_Å": {"In103": "O88 2.11, O85 2.15, O115 2.15, O83 2.23, O118 2.29, F121 2.23", "O115": "In106 2.11, In103 2.15, In98 2.15"}, "bader_charges_e": {"In103": 1.97, "O115": -1.24}, "gap_eV": {"r²SCAN+rVV10": 1.39, "HSE06-D3(BJ)": 2.36}, "band_edges_from_the_vacuum_eV": {"r²SCAN+rVV10": {"highest_filled": -6.4, "lowest_empty": -5.01}, "HSE06-D3(BJ)": {"highest_filled": -7.1, "lowest_empty": -4.73}}, "dipole_e_Å": 0.09}, {"state": "the arriving gas", "is": "a molecule of HF", "lengths_Å": {"F123–H124": 0.92}, "stiff_vibrations_per_cm": [4055], "bonded_neighbours_Å": {"F123": "H124 0.92", "H124": "F123 0.92"}, "bader_charges_e": {"F123": -0.77, "H124": 0.77}, "homo_lumo_gap_eV": {"r²SCAN+rVV10": 9.72, "HSE06-D3(BJ)": 10.73}}, {"state": "the adsorbed complex", "is": "a minimum off the path, the lowest that was found with the gas whole, which may lie at another site", "energy_eV": -1.17, "lengths_Å": {"F123–H124": 1.11, "F123–In97": 2.19, "H124–F121": 1.17}, "stiff_vibrations_per_cm": [1584, 3777], "bonded_neighbours_Å": {"In97": "O90 2.12, O114 2.13, O91 2.22, O71 2.22, O85 2.26, F123 2.19", "F121": "H124 1.17, In99 2.23", "F123": "H124 1.11, In97 2.19", "H124": "F123 1.11, F121 1.17"}, "bader_charges_e": {"In97": 1.96, "F121": -0.79, "F123": -0.78, "H124": 0.75, "sum over the atoms from the gas": -0.03}, "gap_eV": {"r²SCAN+rVV10": 1.4, "HSE06-D3(BJ)": 2.38}, "dipole_e_Å": -0.04, "other_bonds_since_the_reactants": "In97–F123 and F121–H124 formed, and In103–F121 parted"}, {"state": "the path's start", "is": "no minimum, but the point from which DFT's free relaxation began, as the potential's search placed it", "energy_eV": -0.3, "lengths_Å": {"In103–F123": 3.88, "F123–H124": 0.93, "O115–H124": 2.42, "In103–O115": 2.17}}, {"state": "the path's end", "is": "a minimum", "energy_eV": -1.27, "lengths_Å": {"In103–F123": 2.04, "F123–H124": 1.56, "O115–H124": 1.0, "In103–O115": 2.89}, "stiff_vibrations_per_cm": [3148, 3777], "bonded_neighbours_Å": {"In103": "F123 2.04, F121 2.26, O85 2.09, O88 2.14, O83 2.26, O118 2.29", "O115": "H124 1.00, In106 2.10, In98 2.17", "F123": "In103 2.04", "H124": "O115 1.00"}, "bader_charges_e": {"In103": 2.01, "O115": -1.34, "F123": -0.76, "H124": 0.7, "sum over the atoms from the gas": -0.06}, "gap_eV": {"r²SCAN+rVV10": 1.42, "HSE06-D3(BJ)": 2.4}, "dipole_e_Å": -0.17, "other_bonds_since_the_reactants": "In97–F121 formed, and In99–F121 parted"}]}, "structures": {"about": "Positions in Å of the reacting groups and the atoms that hold them, with the vacuum along +z. The minima and saddles are r²SCAN+rVV10's. The slab is periodic in its plane, so two bonded atoms may be printed a cell apart.", "the path's start": "O83 12.60 0.88 12.03; O85 10.74 -1.74 12.16; O88 9.10 0.84 12.15; In98 12.74 2.92 12.95; In103 10.82 0.16 13.17; In106 8.96 2.89 13.09; O115 10.86 2.22 13.83; O118 12.54 -0.99 14.13; F121 9.04 -0.52 14.33; F123 11.07 1.15 16.91; H124 10.93 1.73 16.20", "the path's end": "O83 12.49 0.90 12.13; O85 10.84 -1.76 12.04; O88 9.07 0.78 12.42; In98 12.81 3.00 12.89; In103 10.83 -0.09 13.28; In106 8.81 2.94 13.10; O115 10.81 2.77 13.71; O118 12.68 -1.16 14.09; F121 9.45 -1.59 14.26; F123 10.85 0.75 15.15; H124 10.87 2.17 14.50"}, "run_times": ["search for the lowest product with the learned potential PET-MAD and D3(BJ), 2 runs (122 to 124 atoms): 212 to 447 s each on 16 vCPUs (AMD EPYC, Intel Xeon).", "r²SCAN+rVV10 relaxation in VASP, with the learned potential PET-MAD choosing the steps (120 atoms): 1,173 s on 16 vCPUs (AMD EPYC).", "r²SCAN+rVV10 single point in VASP, after a rough start in RPBE, 10 runs (120 to 124 atoms): 507 to 1,193 s each on 32 vCPUs (AMD EPYC, Intel Xeon).", "r²SCAN+rVV10 relaxation of a molecule in VASP, with the learned potential PET-MAD choosing the steps (2 atoms): 112 s on 8 vCPUs (AMD EPYC).", "r²SCAN+rVV10 single point of a molecule in VASP, after a rough start in RPBE (2 atoms): 94 s on 8 vCPUs (AMD EPYC).", "r²SCAN+rVV10 relaxation in VASP, with the learned potential PET-MAD choosing the steps, 7 runs (122 to 124 atoms): 708 to 3,863 s each on 32 vCPUs (AMD EPYC, Intel Xeon).", "relaxations with the learned potential PET-MAD and D3(BJ) (122 atoms): 195 s on 8 vCPUs (AMD EPYC).", "search for the step's paths with the learned potential PET-MAD and D3(BJ) (124 atoms): 1,990 s on 16 vCPUs (AMD EPYC).", "starts for a second search with the learned potential PET-MAD and D3(BJ) (124 atoms): 252 s on 8 vCPUs (AMD EPYC).", "searches for saddles and their ends with a learned potential, and not DFT (124 atoms): 36 s on one shared H100.", "single points on a second search's paths with the learned potential PET-MAD and D3(BJ) (124 atoms): 66 s on 4 vCPUs (AMD EPYC).", "r²SCAN+rVV10 search for saddles and their ends in VASP, with the learned potential PET-MAD choosing the steps (124 atoms): 3,781 s on 32 vCPUs (AMD EPYC).", "rev-vdW-DF2 single point of a molecule in VASP, after a rough start in RPBE (2 atoms): 34 s on 8 vCPUs (AMD EPYC).", "RPBE single point of a molecule in VASP, after a rough start in RPBE (2 atoms): 20 s on 8 vCPUs (AMD EPYC).", "HSE06-D3(BJ) single point of a molecule in VASP, after a rough start in RPBE (2 atoms): 30 s on 8 vCPUs (AMD EPYC).", "rev-vdW-DF2 single point in VASP, after a rough start in RPBE, 3 runs (122 to 124 atoms): 672 to 815 s each on 16 vCPUs (Intel Xeon).", "RPBE single point in VASP, after a rough start in RPBE, 3 runs (122 to 124 atoms): 347 to 630 s each on 16 vCPUs (AMD EPYC).", "HSE06-D3(BJ) single point in VASP, after a rough start in RPBE, 3 runs (122 to 124 atoms): 1,116 to 2,207 s each on 32 vCPUs (AMD EPYC).", "r²SCAN+rVV10 force constants by finite differences in VASP, 3 runs (122 to 124 atoms): 14,134 to 16,914 s each on 32 vCPUs (AMD EPYC, Intel Xeon).", "r²SCAN+rVV10 force constants by finite differences in VASP (2 atoms): 263 s on 8 vCPUs (AMD EPYC)."]}